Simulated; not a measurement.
{"series": "β-Hydride elimination from OEt in M(OEt)5, in the gas", "what_changes": "the central atom, M", "about": "These values are gathered from the members' own records, and the series may have further members that aren't given here. A pair of members is compared in the methods that have both. The methods disagree on it if two put it in opposite orders, each by more than any stated margin, and it's otherwise too close to tell if one is within that margin. Signs are counted likewise. A percentage is null where the mean size is within the margin. Agreement between methods doesn't show that they're right.", "quantities": [{"quantity": "the reaction's enthalpy at 298 K, in kJ/mol", "methods_and_checks": ["Single points, in Gaussian bases, on PBE0-D3(BJ) structures, with shared vibrational and spin–orbit terms. CCSD(T) is in a triple-zeta basis, with MP2's correction to quadruple zeta. A member may never have been made. The check that follows covers only the members that are marked as within it. On 16 measured enthalpies of reductive elimination (of H2, CH4, SiH4 or a halogen, mostly from groups 13 and 14), ωB97M-V is off by a mean of 11 kJ/mol (3.7%), and passes the marks that were set beforehand."], "members": [{"member": "Nb(OEt)5", "ωB97M-V": 183.2, "PBE0-D3(BJ)": 187.5, "r²SCAN-D4": 191.3, "ωB97M(2)": 187.9, "CCSD(T)": 187.6}, {"member": "Ta(OEt)5", "ωB97M-V": 193.5, "PBE0-D3(BJ)": 195.7, "r²SCAN-D4": 198.4, "ωB97M(2)": 195.9, "CCSD(T)": 202.3}, {"member": "Mo(OEt)5", "ωB97M-V": 167.4, "PBE0-D3(BJ)": 175.5, "r²SCAN-D4": 181.0, "ωB97M(2)": 177.5}, {"member": "W(OEt)5", "ωB97M-V": 174.2, "PBE0-D3(BJ)": 179.0, "r²SCAN-D4": 180.8, "ωB97M(2)": 181.1}], "agreement": {"margin": 4.0, "all methods": {"on_each_member's_sign": {"agree": 4, "disagree": 0}, "on_each_pair's_order": {"agree": 5, "disagree": 0, "too_close_to_tell": 1}}, "PBE0-D3(BJ) against ωB97M-V": {"on_each_member's_sign": {"agree": 4, "disagree": 0}, "on_each_pair's_order": {"agree": 5, "disagree": 0, "too_close_to_tell": 1}, "mean_difference": 4.85, "mean_absolute_difference_as_percent_of_the_mean_size": 2.7, "mean_absolute_difference_in_changes_between_members_as_percent_of_their_mean_size": 20.8}, "r²SCAN-D4 against ωB97M-V": {"on_each_member's_sign": {"agree": 4, "disagree": 0}, "on_each_pair's_order": {"agree": 5, "disagree": 0, "too_close_to_tell": 1}, "mean_difference": 8.3, "mean_absolute_difference_as_percent_of_the_mean_size": 4.6, "mean_absolute_difference_in_changes_between_members_as_percent_of_their_mean_size": 31.6}, "ωB97M(2) against ωB97M-V": {"on_each_member's_sign": {"agree": 4, "disagree": 0}, "on_each_pair's_order": {"agree": 5, "disagree": 0, "too_close_to_tell": 1}, "mean_difference": 6.03, "mean_absolute_difference_as_percent_of_the_mean_size": 3.4, "mean_absolute_difference_in_changes_between_members_as_percent_of_their_mean_size": 29.0}, "CCSD(T) against ωB97M-V": {"on_each_member's_sign": {"agree": 2, "disagree": 0}, "on_each_pair's_order": {"agree": 1, "disagree": 0}, "mean_difference": 6.6, "mean_absolute_difference_as_percent_of_the_mean_size": 3.5, "mean_absolute_difference_in_changes_between_members_as_percent_of_their_mean_size": 42.7}}}, {"quantity": "the saddle point's enthalpy over the separate reactants at 298 K, in kJ/mol", "methods_and_checks": ["Single points, in Gaussian bases, on PBE0-D3(BJ) structures, with shared vibrational and spin–orbit terms. CCSD(T) is in a triple-zeta basis, with MP2's correction to quadruple zeta. A member may never have been made. The check that follows covers only the members that are marked as within it. A check on 9 measured activation energies (of β-hydride elimination from alkyls of B, Al and Ga, and of the decay of SiH4, Si2H6 and GeH4) missed its marks, as only 5 gave a saddle in PBE0. With ωB97M-V added for such saddles, 9 of the same cases give one, and ωB97M-V is off by a mean of 10 kJ/mol (6.3%), and most on Si2H6, whose saddle lies under its products. Its changes between like molecules are 83% off, and too few are clear for a verdict."], "members": [{"member": "Nb(OEt)5", "note": "In enthalpy the saddle lies below the separate products, so parting those takes more than this barrier.", "ωB97M-V": 162.9, "PBE0-D3(BJ)": 170.3, "r²SCAN-D4": 167.0, "ωB97M(2)": 167.4}, {"member": "Mo(OEt)5", "ωB97M-V": 168.1, "PBE0-D3(BJ)": 176.9, "r²SCAN-D4": 172.5, "ωB97M(2)": 176.2}, {"member": "W(OEt)5", "note": "In enthalpy the saddle lies below the separate products, so parting those takes more than this barrier.", "ωB97M-V": 162.4, "PBE0-D3(BJ)": 166.4, "r²SCAN-D4": 150.0, "ωB97M(2)": 163.4}], "agreement": {"margin": 4.0, "all methods": {"on_each_member's_sign": {"agree": 3, "disagree": 0}, "on_each_pair's_order": {"agree": 2, "disagree": 0, "too_close_to_tell": 1}}, "PBE0-D3(BJ) against ωB97M-V": {"on_each_member's_sign": {"agree": 3, "disagree": 0}, "on_each_pair's_order": {"agree": 2, "disagree": 0, "too_close_to_tell": 1}, "mean_difference": 6.73, "mean_absolute_difference_as_percent_of_the_mean_size": 4.1, "mean_absolute_difference_in_changes_between_members_as_percent_of_their_mean_size": null}, "r²SCAN-D4 against ωB97M-V": {"on_each_member's_sign": {"agree": 3, "disagree": 0}, "on_each_pair's_order": {"agree": 2, "disagree": 0, "too_close_to_tell": 1}, "mean_difference": -1.3, "mean_absolute_difference_as_percent_of_the_mean_size": 4.2, "mean_absolute_difference_in_changes_between_members_as_percent_of_their_mean_size": null}, "ωB97M(2) against ωB97M-V": {"on_each_member's_sign": {"agree": 3, "disagree": 0}, "on_each_pair's_order": {"agree": 2, "disagree": 0, "too_close_to_tell": 1}, "mean_difference": 4.53, "mean_absolute_difference_as_percent_of_the_mean_size": 2.8, "mean_absolute_difference_in_changes_between_members_as_percent_of_their_mean_size": null}}}]}